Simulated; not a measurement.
{"formula": "KCr(C2O4)2·2H2O", "space_group": "C2/m", "property": "band gap", "method": {"name": "HSE06, without phonons or spin–orbit coupling", "program": "dft", "known_error": "In our tests on 44 magnetic insulators of 3d metals, HSE06 missed the measured gap, mostly an edge of absorption, by 0.7 eV on average, and was usually too wide."}, "notes": ["The least direct gap is taken within one spin.", "HSE06's band edges were sought on its k-mesh, at points where the ground state's bands lie at or near their edges, and where its own levels pointed to a narrower gap. So a place that symmetry doesn't fix is usually taken from those bands, and is only rough.", "Excitations within a partly filled d shell can absorb light far below this gap.", "Coordinates of k are in the reciprocal axes of the conventional cell.", "The remaining notes are on the crystal's structure and ground state.", "r²SCAN+U can choose the wrong magnetic order, or give one to a crystal that really has none."], "caution": "The crystal's structure or ground state is in some doubt; see the notes after the results.", "structure": {"cell": {"a": 6.593, "b": 7.164, "c": 9.932, "beta": 91.36}, "sites": [["K", "2a", 0, 0, 0], ["Cr", "2d", 0, 0.5, 0.5], ["H", "8j", 0.1503, 0.1129, 0.4013], ["C", "8j", 0.1298, 0.3915, 0.2466], ["O", "4i", 0.2085, 0, 0.4449], ["O", "8j", 0.0624, 0.3194, 0.3574], ["O", "8j", 0.1907, 0.3032, 0.1512]], "relaxed_in": "r²SCAN+U (U = 1 eV on Cr)", "starting_structure": "a measured one from the Crystallography Open Database"}, "values": {"band_gap_eV": 4.99, "gap_type": "between opposite spins", "valence_top_at": "zone-boundary point k = (0.5, 0.5, 0)", "conduction_bottom_at": "near k = (0.14, 0, −0.25)", "least_direct_gap_eV": 5.13, "least_direct_gap_at": "zone-boundary point k = (0, 1, 0.5)", "sizes_of_the_largest_moments_within_atomic_spheres_μB": {"Cr": 2.46}}, "ground_state": {"method": "r²SCAN+U", "program": "dft", "energy_above_hull_meV_per_atom": 54, "band_gap_eV": 3.59, "magnetic_order": "ferromagnetic", "kind_of_order_is_decided_in_this_method": false}, "notes_on_the_results": {"notes": ["The valence top is in the majority spin, and the conduction bottom in the other.", "The remaining notes are on the crystal's structure and ground state.", "The magnetic order is undecided, since the lowest states are too close to rank with confidence.", "The gap depends on the order: in r²SCAN+U and on the same k-points, another state, with opposed spins and no net moment, has a gap that is 0.08 eV wider."]}, "run_times": {"this_property": ["HSE06 single point with band energies (20 atoms, 30 k-points, bands at 6 k-points, spin-polarised): 30 s on 16 vCPUs (AMD EPYC)."]}}